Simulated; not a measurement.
{"formula": "C14H8Cu2N6O", "space_group": "C2/c", "property": "point defect", "of": {"defect": "Cu vacancy"}, "method": {"name": "HSE06 supercell at one k-point, with the atoms held where r²SCAN+rVV10 left them after a search in PBEsol, and corrected for its size", "program": "VASP 6.6.1, with our DFT code for the band gap and the permittivities, and pydefect 0.10.1 for the correction"}, "notes": ["Charges from +3 to −1 were calculated, in a supercell of 124 atoms whose images lie 9.6 Å apart. There, at one mean-value k-point, away from Γ, VASP relaxed eleven defect structures with PBEsol, and then, with r²SCAN+rVV10, the best at each charge that the defect held. A relaxation stops, often at its first step in the second functional, once it is predicted to gain under 4 meV more in the first or 8 meV in the second, and that gain is counted. One that runs out of steps may have up to 50 meV left. The size correction (after Kumagai and Oba) uses a static permittivity of 3.7 to 4.9 by axis.", "The remaining notes are on the crystal's structure and ground state.", "r²SCAN+rVV10 puts Cu's and Ag's filled d levels too high, so such a compound's gap is typically 0.6 to 1.1 eV too narrow, and can close."], "caution": "Some of these results are doubtful; see the notes after them.", "values": {"stable_charges": null, "transition_levels": null}, "structure": {"cell": {"a": 9.617, "b": 15.542, "c": 9.269, "beta": 108.59}, "sites": [["Cu", "8f", 0.2116, 0.0508, 0.1653], ["C", "8f", 0.0065, 0.2029, 0.4224], ["C", "8f", 0.0482, 0.289, 0.4387], ["C", "8f", 0.0583, 0.3527, 0.1047], ["C", "8f", 0.1155, 0.2908, 0.7831], ["C", "8f", 0.2055, 0.004, 0.4858], ["C", "8f", 0.2043, 0.3282, 0.1619], ["C", "8f", 0.2361, 0.2408, 0.1701], ["O", "4e", 0, 0.7636, 0.25], ["N", "8f", 0.0754, 0.3713, 0.7713], ["N", "8f", 0.1337, 0.1781, 0.1306], ["N", "8f", 0.2067, 0.026, 0.3654], ["H", "8f", 0.0287, 0.4203, 0.0939], ["H", "8f", 0.0862, 0.1511, 0.4526], ["H", "8f", 0.163, 0.3066, 0.4843], ["H", "8f", 0.209, 0.1244, 0.8036]], "relaxed_in": "r²SCAN+rVV10", "starting_structure": "a measured one from the Crystallography Open Database"}, "ground_state": {"method": "r²SCAN+rVV10", "program": "our DFT code", "energy_above_hull_meV_per_atom": 292, "magnetic_order": "none"}, "notes_on_the_results": {"notes": ["VASP then ran HSE06 on two of the defect's structures and on the perfect cell, with the atoms held. Those are the states that were stable in r²SCAN or might become so, and the hybrid hasn't tested any other charge. The valence-band top is the perfect cell's highest level, moved by r²SCAN's step from its k-point to the true top, and the gap of 1.8 eV is HSE06's by our DFT code.", "Its levels in HSE06 aren't settled, since not every run finished soundly.", "Counting from the valence-band top, the study from r²SCAN+rVV10's energies, in the same gap, has (0/−1) not settled.", "These further numbers aren't settled. HSE06 has only a state at a charge of −1, and so no level.", "The remaining notes are on the crystal's structure and ground state.", "Its volume ends 5% smaller than in the measured structure from which it began. The calculation leaves out thermal and zero-point expansion."], "on_the_method": {"known_error": "This sort of defect wasn't checked systematically, but donors' levels deeper than 0.1 eV were 0.3 eV from measured ones on average, and anion vacancies' 0.5 eV."}}, "run_times": {"this_property": ["Our DFT code, r²SCAN single point, 2 runs (62 atoms): 11 s (18 k-points) and 20 s (4×4×4 k-mesh) on 16 vCPUs (AMD EPYC).", "Our DFT code, r²SCAN single point with band energies, 4 runs (62 atoms): from 13 s (30 k-points, bands at 4 k-points) to 33 s (32 k-points, bands at 78 k-points) on 16 vCPUs (AMD EPYC), summing to 87 s.", "Our DFT code, HSE06 single point with band energies (62 atoms, 3×3×3 k-mesh, bands at 4 k-points): 6.1 min on 32 vCPUs (Intel Xeon).", "Our DFT code, r²SCAN DFPT Γ-point phonons, permittivity and Born charges with their ground state (62 atoms, 32 k-points, further k-points of its own for the field's response): 7.9 min on 16 vCPUs (Intel Xeon).", "pydefect, finite-size charge corrections, 13 runs: 2 to 4 s each on 4 vCPUs, summing to 40 s.", "Its runs, timed or not, include those on the perfect crystal, and the semilocal search for the defect's structures."]}}